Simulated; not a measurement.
{"formula": "Ca4Pt", "space_group": "Pm-3m", "property": "Bader charges", "method": {"name": "r²SCAN, with Bader's analysis of the density", "program": "our DFT code", "known_error": "In our tests on over 100 crystals, our DFT code's and VASP's mean charges of an element differed by 0.01 e in the median, and by about 0.3 e at most, in perchlorates, where our DFT code's match a calculation with all the electrons."}, "notes": ["Sites are numbered by element in the order of the structure's list, and are given only where an element's atoms differ by 0.05 e or more.", "A Bader charge is not an oxidation state: in a salt it's usually smaller, and in an alloy it also counts how the atoms share the space.", "Our own script averages the atoms' charges, and gives any maximum of the density on a bond between two like atoms of a non-metal or metalloid to those atoms.", "Electrons between the atoms, as in an electride, count as an atom's unless the density has a maximum there.", "The values leave out spin–orbit coupling."], "caution": "The crystal's structure or ground state is in some doubt; see the notes after the results.", "values": {"mean_charges_e": {"Ca": 0.8, "Pt": -3.21}, "charges_of_unlike_sites_e": {"Ca1": -0.29, "Ca2": 1.17}, "mean_basin_volumes_Å3": {"Ca": 29.1, "Pt": 64.5}}, "structure": {"cell": {"a": 5.658}, "sites": [["Ca", "1a", 0, 0, 0], ["Ca", "3c", 0, 0.5, 0.5], ["Pt", "1b", 0.5, 0.5, 0.5]], "relaxed_in": "r²SCAN", "starting_structure": "a calculated one from the Alexandria database"}, "ground_state": {"method": "r²SCAN", "program": "our DFT code", "energy_above_hull_meV_per_atom": 45, "magnetic_order": "none"}, "notes_on_the_results": {"notes": ["The remaining notes are on the crystal's structure and ground state.", "Another structure of this formula, one from Alexandria in space group Cmce, lies 19 meV per atom below the crystal."]}, "run_times": {"this_property": ["Our DFT code, r²SCAN single point with Bader charges (5 atoms, 500 k-points): 7 s on 4 vCPUs (Intel Xeon)."]}}